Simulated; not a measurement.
{"fragment": "MoCpCl2", "formula": "MoC5H5Cl2", "abbreviations": {"Cp": "cyclopentadienyl, C5H5"}, "face": "Mo(110)", "about": "Part of a network of reactions for the thermal atomic layer deposition of Mo on itself. The slab was cut from the crystal at rev-vdW-DF2's lattice (a = 3.149 Å), and is 6.7 Å thick, with its lowest 50% of atoms held. In rev-vdW-DF2's tests of this slab with Cl, CO and an adatom, a finer k-mesh than the energies' moved an energy of adsorption by up to 0.03 eV (1.5%), a wider cell (where the site was the same) by 0.02 eV (0.8%), and more held layers by 0.02 eV (0.9%), where the percentages are of those energies' mean size. ", "method": "Plane-wave PAW DFT. rev-vdW-DF2 made the structures and vibrations, from starts that learned potentials proposed, and r²SCAN+rVV10, optB88-vdW and RPBE are single points on those structures. optB88-vdW is close kin to rev-vdW-DF2, so their agreement shows little, and RPBE has no dispersion, so it binds large fragments too weakly. A star marks what is adsorbed. Each fragment is alone in its cell on a clean face, where a film that grows is crowded and rough. Energies are electronic, with no zero-point energy unless they say so. The slab is Mo64, with its lowest 32 atoms held, in a cell of 1.12 nm² by 25 Å, with a dipole correction. Its k-mesh is 2×2 shifted for structures and 3×3 for energies, which are extrapolated from a Gaussian smearing of 0.2 eV. Each energy had a search for lower electronic states. rev-vdW-DF2's also tested for a magnet, and the other methods have spin only where it found one. Free molecules and solids were relaxed in rev-vdW-DF2 too, in cells and meshes of their own, and each method has one cutoff for them and the slab. Atoms count as bonded within 1.22 times the sum of their covalent radii plus 0.1 Å, and hollows of different stacking aren't told apart. Wavenumbers are with the slab held still, so by the reduced mass the stretch of a bond to one of its atoms is too low, by up to about half where that atom is much the lighter.", "search": "The learned potential PET-MAD relaxed 112 starts, which were made by docking it at random sites. It then tried 96 changes to the lowest. Another learned potential relaxed 144 more starts. DFT relaxed 5 of the proposed structures.", "known_errors": ["Against 9 binding energies of H, O and small molecules on Ru, Rh and Ir, derived from measurements, the mean absolute error was 0.33 eV (29% of the mean size) in rev-vdW-DF2, 0.49 (43%) in r²SCAN+rVV10, 0.33 (29%) in optB88-vdW and 0.29 (25%) in RPBE. In rev-vdW-DF2, all of them were too strong. RPBE's error is mostly that of NH₃ and two alkanes, which it binds too weakly or not at all. In rev-vdW-DF2, 7 differences between them of over 0.2 eV (0.61 on average) were 25% off, and 100% had the right sign. So rev-vdW-DF2 missed our pass mark (0.2 eV and 25%, with differences under 50% off and 85% right in sign). Trends between faces are barely tested. No measured case had a halogen, a precursor or a large ligand, or was on Mo or a compound.", "In all 26 whole reactions that were checked against tabulated enthalpies (of metal halides, carbonyls and RuO₄), all four methods put the way from the gaseous precursor to the film too far uphill, by a mean 1.6 to 1.9 eV a molecule (47% to 57% of the mean size). Their spread doesn't show this error, and how it's shared among the steps is unknown.", "A random 75 early fragments were searched again, about three times as hard and from another seed. In rev-vdW-DF2 that found a state over 0.1 eV lower (3% of a mean formation energy) in 6 of them, by at most 0.8 eV. The larger ones among them had had about 50 to 65 starts on PET-MAD, where later ones have 112."], "first_starts_that_became_something_else_on_PET-MAD": {"MoCpCl* + Cl*": 52, "Mo(Cp)* + 2 Cl*": 6, "MoH(cyclo[CCHCHCHCH])Cl* + Cl*": 5, "Mo(CHCHCHCHCH)Cl* + Cl*": 1}, "formation_energy_eV": {"reaction": "Mo(solid) + 5 CH4(g) + 2 HCl(g) → MoCpCl2* + 8.5 H2(g)", "rev-vdW-DF2": 1.1, "r²SCAN+rVV10": 1.36, "optB88-vdW": 0.99, "RPBE": 3.57, "range": "2.58 eV, 147% of their mean size (0.37 eV without RPBE)", "signs": "agree"}, "in_rev-vdW-DF2": {"bonded": "Mo to 4 Mo; Cl to 3 Mo (×2)", "bonds_to_the_slab_Å": {"Mo1–Mo(s)": [2.64, 2.64, 2.64, 3.33], "Cl12–Mo(s)": [2.58, 2.59, 2.77], "Cl13–Mo(s)": [2.58, 2.59, 2.77]}, "own_bonds_Å": {"Mo1–C2": 2.29, "Mo1–C4": 2.32, "C2–C4": 1.44, "Mo1–C6": 2.36, "C4–C6": 1.43, "Mo1–C8": 2.36, "C6–C8": 1.42, "Mo1–C10": 2.32, "C2–C10": 1.44, "C8–C10": 1.43, "Mo1–Cl12": 2.86, "Mo1–Cl13": 2.85}, "bader_charge_e": -1.03, "bader_charges_e": {"Mo1": 0.62, "C2": -0.2, "C4": -0.13, "C6": -0.12, "C8": -0.12, "C10": -0.13, "Cl12": -0.62, "Cl13": -0.62}, "work_function_eV": {"clean": 4.84, "with_it": 4.03}, "d_band_centre_of_the_bonded_atoms_when_clean_eV": -0.21, "largest_move_of_a_slab_atom_Å": 0.13, "wavenumbers_cm-1": "56 66 75 90 100 112 122 139 157 158 194 204 305 341 352 563 570 769 775 791 809 820 868 924 958 1010 1021 1044 1088 1213 1316 1341 1385 1396 2790 3127 3136 3143 3148", "poses_and_their_eV_above_it_on_the_structures_mesh": [["Mo to 4 Mo; Cl to 3 Mo (×2)", 0.0], ["Mo to 4 Mo; C to 1 Mo; H to 1 Mo; Cl to 2 Mo; Cl to 3 Mo", 0.19]], "structure_Å": "Mo1 0.00 0.00 2.02; C2 1.77 -1.25 2.79; H3 2.58 -1.83 2.30; C4 0.57 -1.82 3.34; H5 0.21 -2.84 3.16; C6 -0.01 -0.86 4.22; H7 -0.94 -0.97 4.76; C8 0.82 0.30 4.21; H9 0.62 1.23 4.75; C10 1.91 0.08 3.33; H11 2.75 0.75 3.15; Cl12 -2.86 -0.05 2.06; Cl13 -0.91 2.70 2.06; Mo(s) -1.35 0.95 -0.05; Mo(s) -0.46 -1.68 0.03; Mo(s) 1.43 0.98 0.03; Mo(s) 2.23 -1.58 0.11; Mo(s) -4.14 0.98 0.06; Mo(s) -3.15 -1.65 0.04; Mo(s) -2.31 3.57 0.06; Mo(s) 0.50 3.51 0.04"}, "doubts": ["Some of these results are doubtful; see the notes after them."], "notes_on_the_results": {"doubts": ["In DFT 3 of its 5 starts didn't stay whole, and the lowest of those became MoCpCl* + Cl*, so this minimum may be a high and short-lived one, whose energy is no guide to how strongly the face binds it."]}, "run_times": ["a search for a fragment's poses with the learned potential PET-MAD (77 atoms): 757 s on 16 vCPUs (AMD EPYC).", "relaxations with a learned potential, and not DFT (77 atoms): 27 s on one shared H100.", "rev-vdW-DF2 relaxation of a slab, 6 runs (64 to 77 atoms): 29 to 540 s each on 16 vCPUs (AMD EPYC, Intel Xeon).", "rev-vdW-DF2 single point on a slab, with a search for lower electronic states, 3 runs (64 to 77 atoms): 20 to 414 s each on 16 vCPUs (AMD EPYC).", "r²SCAN+rVV10 single point on a slab, with a search for lower electronic states, 2 runs (64 to 77 atoms): 166 to 244 s each on 16 vCPUs (AMD EPYC).", "optB88-vdW single point on a slab, with a search for lower electronic states, 2 runs (64 to 77 atoms): 41 to 90 s each on 16 vCPUs (AMD EPYC).", "RPBE single point on a slab, with a search for lower electronic states, 2 runs (64 to 77 atoms): 45 to 57 s each on 16 vCPUs (AMD EPYC).", "rev-vdW-DF2 force constants of an adsorbate by finite differences in the DFT code, 3 runs (77 atoms): 475 to 982 s each on 16 vCPUs (AMD EPYC, Intel Xeon)."]}